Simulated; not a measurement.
{"step": "the O vacancy + H₂ → 2 H on its cations", "site": "a vacancy of O", "place": "2.1 Å into the amorphous HfO₂ from interface 1, monolayer WS₂ under amorphous HfO₂", "stack": "amorphous HfO₂ on monolayer WS₂", "series": ["the reactions of one O vacancy (at O124, a vacancy of O) in a stack of amorphous HfO₂ on monolayer WS₂, by the reagent", "the step the O vacancy + H₂ → 2 H on its cations, at the O vacancy of amorphous HfO₂ in a stack of amorphous HfO₂ on monolayer WS₂, by its depth at interface 1, monolayer WS₂ under amorphous HfO₂", "the O vacancy + H₂ → 2 H on its cations, at the vacancy that O124 leaves in a stack of amorphous HfO₂ on monolayer MoS₂, and in stacks of the same bonding, by the sheet's metal"], "model": "The clean cell has 198 atoms and is 12.7 × 11.0 Å in the plane. It repeats 6 Å of monolayer WS₂ and 13 Å of amorphous HfO₂, with no vacuum. The periodic stack alternates unstrained monolayer WS₂ with amorphous HfO₂, whose outermost O atoms are 11 Å apart, across van der Waals gaps. One S atom has a weak bond of 2.9 Å to an exposed Hf. The oxide's faces have 2.9 hydroxyl groups per nm². The oxide was melted and quenched alone, between flat walls, on the learned potential NEP89, and then annealed on the learned potential PET-MAD, while a restraint kept the film from polarising along the normal. This one was chosen from 8 that r²SCAN+rVV10 relaxed, by their energies, gaps, built-in fields and odd coordinations. It was made with Mo, of which W then replaced all. r²SCAN+rVV10 aged it by keeping whichever of 294 local disturbances lowered it without ordering the glass further, and relaxed its atoms and its period. It is one model of many possible local structures.", "method": "Plane-wave PAW DFT in our DFT code, with waves that fade out about a cutoff of 510 eV and end at 561, the one k-point (¼, ¼, ¼) and 0.01 eV of Gaussian smearing. A model of springs sketched routes for this step, with its possible partners and the sides from which they meet. A learned potential followed those, and proposed 2 routes. The meta-GGA r²SCAN took a single point at each one's top, and relaxed the ends of each, with all atoms free in a fixed lattice. It ran a climbing-image nudged elastic band of five inner images on 2 of them, and the one with about the lowest top is given, with a preference for the named bonds and for low ends. That path dipped under an end, so it was run again from the dip. The values in the screened hybrid HSE06, the double range-separated hybrid HISS and the GGA RPBE are single points on r²SCAN's structures. In this stack r²SCAN has rVV10 and HSE06 has D3(BJ), and the others have no dispersion. The periodic images of each stage's fitted dipole are removed by this study's own model of layered dielectrics. In the model that corrects for periodic images, the sheet has its bulk crystal's permittivities over one layer's spacing, and a further 0.6 Å of vacuum, with smoothed edges, parts it from the insulator on each side. That width was fitted to the far atoms' potentials in 58 charged states of such stacks with glasses, and in five with h-BN. Every functional's start, top and end were solved with a search for lower electronic states. This is one step at one site of one model, and another mechanism can be lower. The energies have no vibrations, tunnelling or temperature.", "known_errors": "Against 10 measured activation energies of H₂'s reaction with dangling bonds and of the H's loss, with zero-point terms, HSE06 was 0.35 eV off on average (16% of their size). That missed our marks, but beat predicting no change between like cases. The others' mean misses were: HISS 0.36 eV (17%), r²SCAN 0.39 eV (18%). At the Si and Ge of a channel, its barriers counted from H₂ in the gas were on average 0.33 eV too low (21%), and its energies to free an H atom 0.48 eV too high (18%). Some of the measured barriers count from H₂ dissolved in the oxide, which could move that first error by 0.1 eV (6%) either way. Those are all in Si, SiGe, SiC or SiO₂, and no other material's, passivant's or step's energy was checked. In 162 cases drawn at random, a wider search from another seed found a top over 0.1 eV lower in r²SCAN for 11, by up to 1.05 eV (65% of its barrier). In 124 cases, VASP's r²SCAN barrier on the same structures differed by 0.01 eV on average (0.9%).", "notes": ["The hybrids' values are single points on r²SCAN's path.", "In HSE06, HISS, r²SCAN and RPBE the start has two electrons in the stack's own bands, or on atoms further from the site. Its energy then may depend on this thin cell, so no barrier or reaction energy uses it.", "In HSE06, HISS, r²SCAN and RPBE the top has an electron in the stack's own bands, or on atoms further from the site. Its energy then may depend on this thin cell, so no barrier or reaction energy uses it."], "conventions": "The reaction energy is the end's less the start's. Each is this route's own local minimum, with the reactants or the products side by side, and their lowest form can lie well under it. Atoms keep their numbers in the clean stack, but for added ones and the site's own H, which follow those, and z runs across the layers. Each near atom is given in one periodic image, so a bond may cross the cell's edge. An IAO charge is an atom's charge in our DFT code's intrinsic atomic orbitals.", "bonds_in_r²SCAN": {"broken": ["Hf53–O180", "Hf73–O141", "H199–H200"], "formed": ["Hf52–O143", "Hf58–O159", "Hf69–H200", "Hf73–H199", "Hf73–H200"]}, "paths": {"r²SCAN": {"distance_along_it_angstrom": [0.0, 2.41, 2.86, 4.44, 6.35, 8.1, 9.64], "uncorrected_energy_eV": [0.0, 0.08, 0.05, 0.02, 0.28, -1.15, -1.29], "lengths_angstrom": {"Hf52–O143": [2.89, 2.82, 2.83, 2.9, 2.81, 2.84, 2.57], "Hf53–O180": [2.61, 2.61, 2.62, 2.62, 2.81, 2.98, 3.05], "Hf53–H199": [2.3, 3.03, 2.87, 2.35, 2.23, 1.92, 2.2], "Hf58–O159": [2.92, 2.87, 2.89, 2.93, 2.91, 2.92, 2.5], "Hf69–H200": [4.03, 3.16, 3.08, 3.85, 3.06, 2.11, 2.11], "Hf73–O141": [2.14, 2.15, 2.15, 2.14, 2.18, 2.29, 3.08], "Hf73–H199": [3.39, 3.12, 2.97, 3.28, 3.15, 3.21, 2.03], "Hf73–H200": [3.62, 2.57, 2.76, 3.53, 2.64, 2.12, 2.06], "H199–H200": [0.76, 0.75, 0.75, 0.76, 0.86, 2.4, 2.13]}}}, "hydrogen's_vibrations_in_r²SCAN": {"moving_atoms_with_all_others_held": ["H199", "H200"], "harmonic_modes_per_cm": {"start": [264, 433, 448, 752, 944, 4101], "top": [273, 531, 702, 821, 1150, 2497], "end": [685, 854, 925, 1072, 1190, 1306]}, "note": "The top's unstable mode needs atoms that are held here, so it isn't among these, and the top's zero-point term keeps a mode too many.", "zero_point_energy_to_add_eV": {"barrier": {"H": -0.06, "D": -0.042}, "reverse_barrier": {"H": -0.004, "D": -0.003}, "reaction_energy": {"H": -0.056, "D": -0.04}}}, "electrons_in_HSE06": {"gap of monolayer WS₂, eV": 2.07, "start": {"iao_charges": {"H199": 0.02, "H200": 0.05, "Hf53": 1.53, "Hf73": 1.5, "Hf69": 1.54}}, "top": {"iao_charges": {"H199": -0.04, "H200": -0.06, "Hf53": 1.43, "Hf73": 1.45, "Hf69": 1.48}, "hirshfeld_spins": {"W29": -0.29, "Hf53": 0.2, "Hf69": 0.13, "Hf73": 0.13}}, "end": {"iao_charges": {"H199": -0.34, "H200": -0.3, "Hf53": 1.5, "Hf73": 1.38, "Hf69": 1.49}, "localised orbitals over the valence edge of monolayer WS₂": [{"eV": -0.9, "spin": "both", "filling": 1.0, "largest_shares": {"H199": 0.22, "H200": 0.17, "O157": 0.04}}]}}, "ends_in_r²SCAN": {"start": [{"atom": "H199", "bonds_angstrom": {"H200": 0.76}}, {"atom": "H200", "bonds_angstrom": {"H199": 0.76, "Hf53": 2.258}, "bond_angles_degrees": [83.8]}, {"atom": "Hf53", "bonds_angstrom": {"O183": 1.942, "O110": 2.009, "O120": 2.083, "O157": 2.128, "H200": 2.258, "O155": 2.271, "O180": 2.613}}, {"atom": "Hf73", "bonds_angstrom": {"O178": 1.957, "O105": 1.961, "O170": 1.987, "O157": 2.06, "O141": 2.138}}, {"atom": "Hf69", "bonds_angstrom": {"O160": 1.929, "O190": 2.004, "O129": 2.01, "O178": 2.093, "O166": 2.121}}], "end": [{"atom": "H199", "bonds_angstrom": {"Hf73": 2.035, "Hf53": 2.197}, "bond_angles_degrees": [99.2]}, {"atom": "H200", "bonds_angstrom": {"Hf73": 2.058, "Hf69": 2.106, "Hf53": 2.395}, "bond_angles_degrees": [92.5, 105.0, 161.1]}, {"atom": "Hf53", "bonds_angstrom": {"O183": 1.986, "O110": 2.017, "O120": 2.087, "O157": 2.142, "H199": 2.197, "H200": 2.395, "O155": 2.408}}, {"atom": "Hf73", "bonds_angstrom": {"O178": 1.988, "H199": 2.035, "O170": 2.035, "O105": 2.043, "H200": 2.058, "O157": 2.08}}, {"atom": "Hf69", "bonds_angstrom": {"O160": 1.964, "O129": 1.987, "O190": 2.051, "H200": 2.106, "O178": 2.133, "O166": 2.258}}]}, "near_atoms_in_r²SCAN_angstrom": {"start": {"H200": [0.4, 0.66, -0.68], "H199": [1.06, 0.28, -0.66], "Hf53": [1.16, 1.54, 1.26], "O157": [1.42, -0.55, 1.58], "O183": [-0.42, 2.32, 0.44], "Hf73": [0.33, -2.29, 1.43], "O178": [-1.38, -2.21, 0.48], "S7": [-0.9, 0.06, -2.9], "Hf69": [-2.97, -0.91, 0.88], "O160": [-3.17, 0.72, -0.13], "O110": [0.21, 1.35, 3.03], "S18": [2.3, 0.12, -2.79], "O105": [0.08, -1.78, 3.31], "O155": [3.27, 1.68, 0.45], "O137": [3.42, -1.53, -0.13], "O95": [-2.77, 1.97, 2.16], "O129": [-2.55, -1.06, 2.84], "O170": [1.91, -3.4, 0.98], "S21": [0.71, 2.81, -2.9], "H191": [3.35, 2.19, -0.37], "H194": [0.29, 5.27, -0.5], "O120": [1.81, 3.32, 2.13], "Hf60": [3.43, -2.24, 1.86], "O190": [-3.85, -2.64, 0.37], "O180": [2.74, 1.34, 3.33], "O141": [-0.37, -4.21, 2.05], "Hf75": [-4.66, 1.61, 0.9], "O166": [-4.73, -0.21, 1.81], "Hf52": [-2.75, 2.75, 4.01], "O159": [-0.82, 2.98, 4.85], "O143": [-5.16, 2.96, 2.44], "Hf58": [-1.09, -5.26, 3.86]}, "top, those over 0.1 Å from the start": {"H200": [0.0, 0.0, 0.0], "H199": [0.57, 0.22, -0.6], "Hf53": [1.19, 1.46, 1.14], "O157": [1.73, -0.62, 1.67], "O183": [-0.27, 2.55, 0.36], "O178": [-1.34, -2.32, 0.41], "S7": [-1.11, 0.1, -2.85], "Hf69": [-2.81, -0.87, 0.86], "O110": [0.32, 1.3, 2.95], "S18": [2.0, 0.14, -2.77], "O155": [3.38, 1.62, 0.45], "O137": [3.53, -1.5, -0.14], "O95": [-2.67, 1.94, 2.12], "S21": [0.49, 2.85, -2.87], "H191": [3.46, 2.17, -0.36], "H194": [0.65, 4.18, -0.2], "O120": [1.87, 3.24, 2.05], "O180": [2.88, 1.38, 3.39], "O143": [-5.05, 2.98, 2.44]}, "end, those over 0.1 Å from the start": {"H200": [-0.81, -0.11, 1.11], "H199": [0.77, -0.24, -0.31], "Hf53": [1.04, 1.41, 1.12], "O157": [1.83, -0.45, 1.82], "O183": [-0.35, 2.54, 0.24], "Hf73": [0.44, -1.75, 1.0], "O178": [-1.34, -2.43, 0.42], "S7": [-1.0, 0.16, -2.84], "Hf69": [-2.75, -0.89, 0.86], "O160": [-3.21, 0.67, -0.24], "S18": [2.18, 0.17, -2.88], "O105": [0.08, -1.73, 3.02], "O155": [3.34, 1.56, 0.42], "O95": [-2.7, 1.87, 2.06], "O170": [1.83, -3.23, 1.01], "S21": [0.6, 2.91, -2.87], "H191": [3.46, 2.15, -0.34], "H194": [0.66, 4.24, -0.16], "O120": [1.83, 3.12, 2.01], "Hf60": [3.41, -2.21, 1.96], "O190": [-3.78, -2.61, 0.45], "O180": [2.86, 1.41, 3.56], "O141": [-0.44, -4.51, 2.06], "Hf52": [-2.85, 2.73, 3.88], "O159": [-0.83, 3.17, 4.69], "O143": [-5.0, 2.95, 2.49], "Hf58": [-1.01, -5.47, 3.85]}}, "other_routes_in_r²SCAN": ["Its top lies 0.00 eV over the given one's."], "run_times": ["r²SCAN relaxation in our DFT code (198 atoms): 143 s on 16 vCPUs (AMD EPYC).", "r²SCAN single point with a search for lower states in our DFT code, 5 runs (197 to 199 atoms): 217 to 1,629 s each on 16 vCPUs (AMD EPYC, Intel Xeon).", "sketches of the reaction's routes from a model of springs: 6 s on 2 vCPUs (AMD EPYC).", "searches for saddles and their ends with a learned potential, and not DFT (199 atoms): 35 s on one shared H100.", "r²SCAN single point in our DFT code, 2 runs (199 atoms): 54 to 65 s each on 16 vCPUs (AMD EPYC).", "r²SCAN relaxation of a reaction's end in our DFT code, 8 runs (197 to 199 atoms): 145 to 1,041 s each on 16 vCPUs (AMD EPYC, Intel Xeon, Intel Xeon 6975P-C).", "r²SCAN elastic band in our DFT code, 3 runs (199 atoms): 1,833 to 8,077 s each on 16 vCPUs (AMD EPYC, Intel Xeon).", "HSE06 single point with a search for lower states in our DFT code, 2 runs (198 to 199 atoms): 2,053 to 3,095 s each on 32 vCPUs (AMD EPYC, AMD EPYC 9755).", "HSE06 single point with a search for lower states in our DFT code, 3 runs (197 to 199 atoms): 54 to 76 s each on one H100.", "HISS single point with a search for lower states in our DFT code, 5 runs (197 to 199 atoms): 73 to 235 s each on one H100.", "RPBE single point with a search for lower states in our DFT code, 5 runs (197 to 199 atoms): 139 to 491 s each on 16 vCPUs (AMD EPYC, Intel Xeon).", "r²SCAN displacements of hydrogen in our DFT code, 3 runs (199 atoms): 488 to 609 s each on 16 vCPUs (Intel Xeon)."]}